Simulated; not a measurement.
{"formula": "Y2FeSn2", "space_group": "C2/m", "property": "magnetic moments under pressure", "method": {"name": "r²SCAN, from cells of slightly less and more volume with the shape and atoms relaxed, at 0 K", "program": "dft", "known_error": "In our tests of r²SCAN on three strongly magnetic metals, the net moment's fall with pressure was within 12% of the measured one in two of them, but three times too small in YFe₂, and in 29 crystals whose d ln m/d ln V was 1 or more, another meta-GGA found no magnetic order in half, and typically differed by a factor of two in the rest."}, "notes": ["The values leave out spin–orbit coupling.", "The remaining notes are on the crystal's structure and ground state.", "r²SCAN puts the magnetic metals Cr, Fe and Co too low in energy beside many of their compounds, so one that has been made can seem unstable, most of all where that element is among its competing phases.", "r²SCAN can give a metal moments that are too large, or that the real one lacks, and can choose the wrong order."], "caution": "The crystal's structure or ground state is in some doubt; see the notes after the results.", "values": {"log_moment_slope_with_log_volume": 0.54, "hydrostatic_bulk_modulus_GPa": 74.1}, "structure": {"cell": {"a": 11.165, "b": 4.488, "c": 10.927, "beta": 117.89}, "sites": [["Y", "4i", -0.0077, 0, 0.1659], ["Y", "4i", 0.184, 0, 0.6073], ["Fe", "4i", 0.2847, 0, 0.1437], ["Sn", "4i", 0.3453, 0, 0.9297], ["Sn", "4i", 0.4773, 0, 0.624]], "relaxed_in": "r²SCAN", "starting_structure": "a guess, made by putting other elements into a known structure and scaling its cell"}, "ground_state": {"method": "r²SCAN", "program": "dft", "energy_above_hull_meV_per_atom": 117, "magnetic_order": "antiferromagnetic"}, "notes_on_the_results": {"notes": ["With 2% less and more volume (steps of 0.02 in ln V), and the shape and atoms relaxed, in the same magnetic order, the pressure changes by +1.55 and −1.41 GPa, which is a bulk modulus of 74.1 GPa. Each 1% of volume changes a by 0.41%, b by 0.26% and c by 0.37%, and the angles too.", "The integral of the spin density's size, which is 0.73 μB per atom, changes by −1.14% when squeezed and by +1.02% when stretched, so d ln m/d ln V is 0.54.", "The remaining notes are on the crystal's structure and ground state.", "In its magnetic order, a distortion shifts atoms by up to 0.02 Å, which is averaged out in the structure that is given."]}, "run_times": {"this_property": ["r²SCAN relaxation in a fixed cell, 7 runs (40 atoms, 120 k-points, spin-polarised): from 2.9 min (3 steps) to 6.3 min (4 steps) on 16 vCPUs (AMD EPYC), summing to 31 min."]}}